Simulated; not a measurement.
{"formula": "LaY2AlO", "space_group": "P4/mmm", "property": "orbital make-up of the electronic states", "method": {"name": "r²SCAN, with Löwdin's projections of the states", "program": "our DFT code", "known_error": "In our tests on 61 crystals, our DFT code and VASP agreed within 0.05 eV on a centre and 1 point on a share nine times in ten, but another choice of orbitals often changes a share by 10 to 60% of itself, and typically moves a centre by 0.1 eV, or by 0.3 for an early metal's d and 0.7 for a metal's p."}, "notes": ["Our DFT code projects the states on free atoms' orbitals, made orthogonal by Löwdin's method, and our own script averages over energy, so counts and shares are approximate.", "A shell's centre is the mean energy of the middle 80% of its filled states, over all its element's atoms, and its marks are the means around their 10% and 90% points. Its count includes its share of the bonds, so a formally empty shell has one too.", "What a shell has below the lowest energy that is counted, as in the 2s bands of N, O and F, is left out, so its count can be short.", "Energies are from the Fermi level, and states are counted down to −12 eV. A shell may have gaps between its marks, so its centre is a mean and needn't be a level. Weight in a distant band can pull a mark far out, and the centre too.", "Densities of states are of both spins, and are converged to about 5%, except beside narrow peaks and in dips. Those at the Fermi level are averaged over about 0.1 eV, so beside a steep edge they take in its tail.", "The rest of the states lies in shells that aren't named, such as most elements' outer s, or in no orbital, as between the atoms. Most metals' empty p shells aren't projected on, so their neighbours' counts and shares take in part of that weight.", "The d shells of La and Y are wide enough to take in part of the neighbours' states, so their weight in the filled states and at the Fermi level can be too high.", "The f shell of La is empty in the free atom, so its count is mixed in from other states, and its weight in the filled states and at the Fermi level depends much on the projection."], "values": {"filled_shells": {"La 5d": {"electrons_per_atom": 2.3, "centre_eV": -2.05, "lower_mark_eV": -6.0, "upper_mark_eV": -0.3}, "La 4f": {"electrons_per_atom": 0.1, "centre_eV": -2.55, "lower_mark_eV": -6.2, "upper_mark_eV": -0.2}, "Y 4d": {"electrons_per_atom": 1.9, "centre_eV": -1.99, "lower_mark_eV": -6.1, "upper_mark_eV": -0.3}, "Al 3p": {"electrons_per_atom": 2.3, "centre_eV": -1.76, "lower_mark_eV": -2.7, "upper_mark_eV": -1.0}, "O 2p": {"electrons_per_atom": 4.8, "centre_eV": -6.19, "lower_mark_eV": -7.0, "upper_mark_eV": -5.2}}, "states_at_the_fermi_level_per_eV_per_atom": 0.6, "mean_states_per_eV_per_atom_in_ranges_from_the_fermi_level": {"−1.5 to 0 eV": 0.56, "−0.3 to 0 eV": 0.53, "0 to 0.3 eV": 0.77, "0 to 1.5 eV": 1.03}, "shares_at_the_fermi_level_percent": {"Y 4d": 53, "La 5d": 29, "Al 3p": 4, "La 4f": 3, "O 2p": 2, "the rest": 8}, "states_at_the_fermi_level_per_eV_per_atom_of_its_element": {"La 5d": 0.87, "La 4f": 0.1, "Y 4d": 0.8, "Al 3p": 0.13, "O 2p": 0.072}}, "structure": {"cell": {"a": 4.762, "c": 4.998}, "sites": [["La", "1a", 0, 0, 0], ["Y", "2e", 0, 0.5, 0.5], ["Al", "1c", 0.5, 0.5, 0], ["O", "1b", 0, 0, 0.5]], "relaxed_in": "r²SCAN", "starting_structure": "a calculated one from the Alexandria database"}, "ground_state": {"method": "r²SCAN", "program": "our DFT code", "energy_above_hull_meV_per_atom": 58, "magnetic_order": "none"}, "notes_on_the_results": {"notes": ["Within 1.5 eV of the Fermi level the density of states, per eV and atom and averaged over about 0.1 eV, is highest (1.67) at +1.30 eV. It stays above half of that from +0.58 to +1.48 eV. Within 1.5 eV of the Fermi level it is lowest (0.39) at −0.70 eV."]}, "run_times": {"this_property": ["Our DFT code, r²SCAN single point with density of states (5 atoms, 448 k-points, 2,548-point k-mesh for the density of states): 21 s on 4 vCPUs (AMD EPYC)."]}}